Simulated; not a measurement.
{"formula": "BaRuZn2In", "space_group": "P4/mmm", "property": "relaxed structure and formation energy", "method": {"name": "r²SCAN", "program": "dft", "known_error": "On alloys and other crystals with few anions or none in our tests, it missed measured formation enthalpies by 0.05 eV per atom and volumes by 1.5% on average. Its competing phases and elements may have used any of our builds. Put on one zero, their energies agreed within 0.13 meV per atom in nine of ten, but about one magnetic run in fifty ended in another state."}, "notes": ["A learned potential took the relaxation's first steps, and DFT finished it. No distortion of lower symmetry was looked for, except any that an order of spins or orbitals brings, so the crystal may be unstable against one.", "The hull is built from a list of measured and predicted phases of these elements, in the same method. Most of those were relaxed by a learned potential and then loosely by DFT, which in a few left the potential's cell as it was.", "In our tests the cohesive energies of 22 transition metals missed by 0.4 eV per atom on average, and a compound carries its elements' errors in proportion.", "The states at the Fermi level are averaged over about 0.1 eV.", "Our list of phases has no other structure of this formula, so none was compared."], "structure": {"cell": {"a": 4.946, "c": 5.081}, "sites": [["Ba", "1a", 0, 0, 0], ["Ru", "1d", 0.5, 0.5, 0.5], ["Zn", "2e", 0, 0.5, 0.5], ["In", "1c", 0.5, 0.5, 0]], "relaxed_in": "r²SCAN", "before_relaxation": {"source": "a calculated one from the Alexandria database", "space_group": "P4/mmm", "cell": {"a": 4.992, "c": 5.139}, "sites": [["Ba", "1a", 0, 0, 0], ["Ru", "1d", 0.5, 0.5, 0.5], ["Zn", "2e", 0, 0.5, 0.5], ["In", "1c", 0.5, 0.5, 0]]}}, "values": {"formation_energy_eV_per_atom": -0.241, "energy_above_hull_meV_per_atom": 88, "cohesive_energy_eV_per_atom": 2.98, "band_gap_eV": 0.0, "states_at_fermi_level_per_eV_per_atom": 0.37, "unenhanced_sommerfeld_coefficient_mJ_per_K2_per_mol_of_atoms": 0.87, "density_g_per_cm3": 6.47, "volume_Å3_per_atom": 24.86, "magnetic_order": "none", "dimensions_of_bonding": 3, "is_polar": false, "nearest_neighbours_Å": {"Ru–Zn": 2.47, "Ru–In": 2.54, "Ba–In": 3.5}, "neighbours": {"Ba": "4 In at 3.50 Å and 8 Zn at 3.55 Å [cuboctahedron]", "Ru": "4 Zn at 2.47 Å and 2 In at 2.54 Å", "Zn": "2 Ru at 2.47 Å (180° apart), 4 Zn at 3.50 Å, 4 Ba at 3.55 Å and 4 In at 3.55 Å", "In": "2 Ru at 2.54 Å (180° apart) and 4 Ba at 3.50 Å"}, "lowest_mixture_of_other_formulas": [{"formula": "BaZn5", "space_group": "Cmcm", "share_of_atoms": 0.48, "formation_energy_eV_per_atom": -0.26, "structure_is_from": "the Materials Project"}, {"formula": "BaIn2", "space_group": "Imma", "share_of_atoms": 0.24, "formation_energy_eV_per_atom": -0.655, "structure_is_from": "the Materials Project"}, {"formula": "Ru", "share_of_atoms": 0.2}, {"formula": "BaIn", "space_group": "Cmcm", "share_of_atoms": 0.08, "formation_energy_eV_per_atom": -0.579, "structure_is_from": "the Materials Project"}], "energy_above_that_mixture_meV_per_atom": 88}, "notes_on_the_results": {"notes": ["The formation energy is relative to bcc Ba, hcp Ru, hcp Zn and tetragonal In.", "No lower state came from starting with parallel or opposed spins."]}, "run_times": {"relaxation_and_ground_state": ["The learned potential PET-MAD, first guess at the structure, which DFT may not use (5 atoms): 11 s on 4 vCPUs (AMD EPYC).", "r²SCAN single point, 11 runs: from 5 s (5 atoms, 256 k-points, light settings) to 20 s (10 atoms, 128 k-points, spin-polarised, light settings) on 4 vCPUs, summing to 1.9 min.", "r²SCAN relaxation, 2 runs (5 atoms): 14 s (320 k-points, 5 steps) and 14 s (686 k-points, 4 steps) on 4 vCPUs (AMD EPYC).", "r²SCAN single point with band energies (5 atoms, 360 k-points, bands at 165 k-points): 9 s on 4 vCPUs (AMD EPYC).", "Together these used 11 vCPU-minutes."]}}